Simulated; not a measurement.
{"formula": "Hf2Zr2C3", "space_group": "C2/m", "property": "surface energy and work function", "of": {"face": "(1 0 0)", "terminations": ["Zr, with Hf at 0.11 Å beneath it as cut", "C, with Zr at 1.34 Å beneath it as cut"]}, "method": {"name": "r²SCAN on a slab", "program": "dft", "known_error": "In our r²SCAN tests, work functions were 0.2 eV too low on average and up to 0.7 (37 faces of 16 crystals), and five elements' mean surface energies within 21% of measurement; compounds' are untested."}, "notes": ["The surface stress is rough: in our test on one face of a metal, it went from 0.8 to 1.9 N/m with the mesh and the thickness.", "The slab's two sides differ, so its energy and stress are their means, and any pair of numbers is in the order of the terminations.", "The slab is bare and stoichiometric. A learned potential (PET-OMat) chose its cut and starting positions, from which r²SCAN relaxed it, with its middle held. A reconstruction may have been missed, and no other thickness was tried.", "The values leave out spin–orbit coupling."], "structure": {"cell": {"a": 10.983, "b": 3.335, "c": 5.704, "beta": 100.93}, "sites": [["Hf", "4i", 0.1347, 0, 0.3637], ["Zr", "4i", 0.3759, 0, 0.118], ["C", "2a", 0, 0, 0], ["C", "4i", 0.2521, 0, 0.7438]], "relaxed_in": "r²SCAN", "starting_structure": "a calculated one from the Alexandria database", "slab": {"atoms": 21, "thickness_A": 16.2, "surface_cell": {"a": 3.33, "b": 5.7, "gamma": 90.0}}}, "values": {"mean_surface_energy_J_per_m2": 3.07, "work_function_eV": [4.6, 5.52], "mean_tensile_surface_stress_averaged_over_directions_N_per_m": -0.5, "outer_atoms_move_out_from_slab_middle_A": [{"Zr": -0.1}, {"C": -0.33}]}, "ground_state": {"method": "r²SCAN", "program": "dft", "energy_above_hull_meV_per_atom": 18, "magnetic_order": "none"}, "notes_on_the_results": {"notes": ["The cut breaks 21.0 Hf–Zr (3.36 Å), 10.5 Zr–C (2.33 Å), 5.3 Hf–C (2.31 Å), 5.3 Hf–Hf (3.59 Å) and 5.3 Zr–Zr (3.26 Å) bonds per nm², for the two new faces together.", "Another cut of this face gives 2.73 J/m²."]}, "run_times": {"this_property": ["The learned potential PET-OMat, first guess at the structure, which DFT may not use (7 atoms): 6 s on 4 vCPUs (AMD EPYC).", "The learned potential PET-OMat, screening and relaxations of candidate slabs, 3 runs (at most 112 atoms): from 47 s (1 face) to 2.6 min (15 faces) on 16 vCPUs (AMD EPYC), summing to 4.2 min.", "r²SCAN relaxation in a fixed cell, 4 runs (cell with vacuum): from 51 s (21 atoms, 121 k-points, 6 steps) to 2.0 min (42 atoms, 42 k-points, 6 steps) on 16 vCPUs (Intel Xeon), summing to 4.8 min.", "r²SCAN single point, 8 runs: from 29 s (7 atoms, 2,210 k-points) to 3.2 min (42 atoms, 90 k-points, cell with vacuum) on 16 vCPUs, summing to 9.5 min.", "Together these used 5.0 vCPU-hours.", "These runs were for 4 cuts of its faces together."]}}